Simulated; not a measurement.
{"formula": "BaAgAs", "space_group": "P6_3/mmc", "property": "point defect", "of": {"defect": "Sr on Ag's site"}, "method": {"name": "r²SCAN+rVV10 supercell at one k-point, searched from several starting structures in PBEsol, corrected for its size, and set against HSE06's band edges", "program": "VASP 6.6.1, with our DFT code for the band edges and the permittivity, and pydefect 0.10.1 for the correction"}, "notes": ["Charges from +1 to −1 were calculated, in a supercell of 48 atoms whose images lie 12.0 Å apart. There, at one mean-value k-point, away from Γ, VASP relaxed eleven defect structures with PBEsol, and then, with r²SCAN+rVV10, the best at each charge that the defect held. A relaxation stops, often at its first step in the second functional, once it is predicted to gain under 4 meV more in the first or 8 meV in the second, and that gain is counted. One that runs out of steps may have up to 50 meV left. The size correction (after Kumagai and Oba) uses a static permittivity of 20 to 22 by axis, from our DFT code's perturbation theory with r²SCAN. That functional gives this crystal a direct gap of only 0.41 eV, so the permittivity is a rough one, from a coarse k-mesh that avoids the points of high symmetry.", "Only the nearest neighbours are listed, so longer bonds may be left out."], "caution": "Some of these results are doubtful; see the notes after them.", "structure": {"cell": {"a": 4.607, "c": 8.91}, "sites": [["Ba", "2a", 0, 0, 0], ["Ag", "2c", "1/3", "2/3", 0.25], ["As", "2d", "1/3", "2/3", 0.75]], "relaxed_in": "r²SCAN+rVV10", "starting_structure": "a measured one from the Crystallography Open Database"}, "values": {"host_band_gap_eV": 0.69, "stable_charges": [1, 0], "transition_levels": [{"charges": "+1/0", "above_valence_band_eV": 0.69, "below_conduction_band_eV": 0.0, "kind": "shallow donor"}], "formation_energy_with_fermi_level_at_valence_band_top_eV": {"+1": 1.2, "0": 1.88}, "formation_energy_with_fermi_level_in_mid_gap_eV": 1.54, "growth_for_these_energies": {"favours_the_defect": "most", "chemical_potentials_from_elements_at_0_K_eV": {"Sr": -1.09, "Ag": 0.0}, "in_equilibrium_with": ["elemental Ag", "solid Ba₃As₂ (structure by analogy)", "solid Sr₃As₂ (structure by analogy)"]}}, "ground_state": {"method": "r²SCAN+rVV10", "program": "our DFT code", "energy_above_hull_meV_per_atom": 0, "magnetic_order": "none"}, "notes_on_the_results": {"notes": ["Aligned by the mean electrostatic potential, HSE06's valence-band top lies 0.20 eV below r²SCAN+rVV10's, and its conduction-band bottom 0.19 eV above r²SCAN+rVV10's, whose gap is 0.30 eV with the supercell's settings. Unless it is said below, a deep level stays put while those edges move, so its depth changes by that edge's shift.", "The level (+1/0) is shallow: no deeper state of its electron was found by a search that began in PBEsol, and a hydrogen-like model with a calculated band mass of 0.081 free-electron masses binds it by under 0.01 eV.", "At a charge of +1, it has 4 As at 2.90 to 3.25 Å and 3 Ba at 3.32 Å, where Ag had 3 As at 2.66 Å and 3 Ba at 3.47 Å, and lies 0.9 Å off the site.", "At a charge of −1 the extra electrons spread widely from each of the search's usual starting structures that settled in PBEsol, whose conduction band lies too low. So four distorted starting structures were relaxed again at a k-point where that band lies 0.17 eV higher. None gave a settled structure with those electrons localised in the gap. A DX centre isn't ruled out.", "The remaining notes are on the crystal's structure and ground state.", "In r²SCAN+rVV10, a gap as narrow as this crystal's is often half the real one, or less."], "on_the_method": {"known_error": "Twenty donors' levels were 0.15 eV from measured ones on average, but the seven deeper than 0.1 eV were 0.4 off and the worst 1.4; formation energies were 0.5 eV off for Schottky and Frenkel pairs, nearly all in halides, and a like calculation of neutral oxygen vacancies was 0.8 eV off."}}, "run_times": {"this_property": ["Our DFT code, r²SCAN single point, 2 runs (6 atoms): 6 s (75 k-points) and 8 s (320 k-points) on 4 vCPUs (AMD EPYC).", "Our DFT code, r²SCAN single point with band energies, 2 runs (6 atoms, 196 k-points): 8 s (bands at 3 k-points) and 19 s (bands at 76 k-points) on 4 vCPUs (AMD EPYC).", "Our DFT code, HSE06 single point (6 atoms, 108 k-points): 23 s on 16 vCPUs (Intel Xeon).", "Our DFT code, r²SCAN single point with band energies (6 atoms, 196 k-points, bands at 4 k-points): 10 s on 4 vCPUs (Intel Xeon).", "Our DFT code, r²SCAN DFPT permittivity and Born charges with their ground state (6 atoms, 75 k-points): 5.0 min on 4 vCPUs (Intel Xeon).", "Our DFT code, r²SCAN DFPT Γ-point phonons with their ground state (6 atoms, 75 k-points): 16 min on 4 vCPUs (Intel Xeon).", "pydefect, finite-size charge corrections, 9 runs: 2 to 3 s each on 4 vCPUs, summing to 20 s.", "Its runs, timed or not, include those on the perfect crystal, and any on an element, but not those behind its hull of competing phases."]}}